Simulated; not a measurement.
{"formula": "V2O3", "space_group": "C2/c", "property": "relaxed structure and ground state", "method": {"name": "r²SCAN+U (U = 1 eV on V)", "program": "dft", "in_general": "The crystal is relaxed with density functional theory in a plane-wave PAW code, using r²SCAN+U, with spin. That is r²SCAN, a meta-GGA functional, with Dudarev's U of 1.4 eV on Ti, 1 eV on V, 1 eV on Cr, 1.7 eV on Mn, 2.5 eV on Fe, 2.3 eV on Co, 2.4 eV on Ni, 2.7 eV on Mo and 3 eV on W. DFT starts from a learned potential's guess (PET-MAD or PET-OMat) where that lies near the starting structure, and from the starting structure too where the guess goes far. A few collinear magnetic orders are tried wherever a moment survives, and the relaxation keeps the starting symmetry unless such an order, or an order of the orbitals, lowers it. All this is at 0 K, for perfectly ordered crystals, without zero-point energy, spin–orbit coupling or long-range dispersion forces. Each U acts on the metal's d orbitals, made orthogonal to its neighbours' orbitals. Shinagawa et al. fitted the values to oxides' enthalpies and cathodes' voltages (2026, arXiv:2611.35542), and we refitted V's and Fe's to measured enthalpies, since theirs act on other orbitals and are too strong on these. With a U the d electrons can settle in several states. So where a magnetic ion's electrons have a choice of orbitals, or a magnet has little or no gap, the DFT code searches for the lowest state within the cell. Where its orbitals have less symmetry than the crystal, the atoms are free to follow. Bonding puts some charge into orbitals that are formally empty, most often under 0.4 of an electron for each orbital and spin, but up to about 0.75 in those that point at the anions around trivalent or tetravalent Mn or Ni. So a d shell's printed occupations add up to more than its ion's count, by about 0.3 for a divalent ion in an oxide, 1 for a trivalent one, 2 for a tetravalent one, and 2 to 4.5 where it is formally empty.", "caveats": ["The reference energies of O₂, F₂, Cl₂ and each metal with a U, and most values of U, were fitted to measured formation enthalpies, which may have included this crystal's."]}, "caution": "Some of these results are doubtful; see the notes after them.", "values": {"volume_Å3_per_atom": 10.14, "density_g_per_cm3": 4.91, "formation_energy_eV_per_atom": -2.517, "band_gap_eV": 0.77, "least_direct_gap_eV": 0.87, "magnetic_order": "antiferromagnetic", "net_spin_moment_μB_per_formula_unit": 0.0, "largest_atomic_spin_moment_μB": 1.46}, "structure": {"cell": {"a": 8.631, "b": 5.074, "c": 5.545, "beta": 123.34}, "sites": [["V", "8f", 0.0955, 0.2469, 0.0482], ["O", "4e", 0, 0.0696, 0.25], ["O", "8f", 0.1527, 0.4, 0.7579]], "relaxed_in": "r²SCAN+U (U = 1 eV on V)", "starting_structure": "a measured one from the Crystallography Open Database", "before_relaxation": {"space_group": "R-3c", "cell": {"a": 4.942, "c": 14.016}, "sites": [["V", "12c", 0, 0, 0.1533], ["O", "18e", 0.3198, 0, 0.25]]}}, "measured": ["Measured at an unlisted temperature: a = 8.610 Å, b = 5.003 Å, c = 5.543 Å and β = 122.98° (Rozier et al., Zeitschrift für anorganische und allgemeine Chemie 628, 1236, 2002; COD 1532125). The relaxed volume is 1.3% larger. In the measured cell, the relaxed fractional coordinates put every atom within 0.04 Å of its measured place.", "The calculation began from the structure of COD 1532124 (Rozier et al., Zeitschrift für anorganische und allgemeine Chemie 628, 1236, 2002)."], "notes_on_the_results": {"notes": ["Relaxed V₂O₃: space group C2/c, 10 atoms in the primitive cell, 10.14 Å³ per atom, 4.91 g/cm³", "The crystal began in space group R-3c with 10 atoms in the primitive cell, and lost some of that symmetry.", "Neighbours: V has 6 O at 1.94 to 2.12 Å [VO₆ octahedron, angles 78 to 102°]. O1 has 4 V (2 at 1.94 and 2 at 2.12 Å). O2 has 4 V at 1.97 to 2.08 Å. The shortest V–V distance is 2.77 Å.", "Formation energy: −2.517 eV per atom, from V's fitted energy and O₂'s fitted energy.", "Magnetism: undecided, since the states that were compared may fill their orbitals differently. The results here are for the one that ends lowest, which is antiferromagnetic, with no net moment. Spins are parallel out to 2.77 Å, and opposed in all of the V–V pairs at 2.88 Å and in all at 2.94 Å. The spins form alternating (010) layers, 2.5 Å apart. The moments within atomic spheres, whose radii are about 0.4 of each atom's shortest bond and so grow with it, are V ±1.46 μB.", "This is the lowest state found from 13 collinear starts. On the structure relaxed from parallel spins, rougher runs with fewer k-points give the states these energies in meV per V, by the share of V–V pairs that are opposed: all at 2.79 Å, 2/3 at 2.95 Å and 1/3 at 3.72 Å, −2.0; all at 2.79 Å, all at 2.95 Å and none at 3.72 Å, −1.9; all at 2.79 Å, 1/3 at 2.95 Å and 2/3 at 3.72 Å, −0.5; parallel, 0; this order (none at 2.79 Å, 2/3 at 2.95 Å and 2/3 at 3.72 Å), +1.0. With each relaxed and with the full k-points, this state lies 28 meV per V below parallel spins. The order that is lowest in the list was relaxed too, and ended clearly higher. The list leaves out further states, from +1.3 up. In the list, the state at 0 is a metal.", "This order ends lower than in the list, after a relaxation that strains the crystal by up to 2.5% and shifts atoms by up to 0.07 Å.", "This order drops a symmetry axis through the V ions, whose partly filled d level can then take a filling of its orbitals that parallel spins may have missed. So its difference from parallel spins may not be a coupling of the spins and isn't counted as one, and the order is in doubt.", "Occupations of the d shells' natural orbitals, out of 1 for each spin, with U = 1 eV on V: V, majority 0.97, 0.95, 0.29, 0.22, 0.17 and minority 0.23, 0.20, 0.11, 0.08 × 2.", "These electrons may settle in several states, and this is the lowest that a search found in this cell. Their orbitals have less symmetry than the starting structure, and the atoms were free to follow.", "Band gap (r²SCAN+U): 0.77 eV, indirect. The least direct gap is 0.87 eV. That is in the zone of the magnetic cell, which is twice as large as the crystal's primitive cell and folds its bands."], "on_the_method": {"caveats": ["This order drops a symmetry axis through the V ions, whose partly filled d level can then take a filling of its orbitals that parallel spins may have missed. So its difference from parallel spins may not be a coupling of the spins and isn't counted as one, and the order is in doubt."]}}, "run_times": {"this_calculation": ["r²SCAN+U single point, 13 runs: from 9 s (10 atoms, 108 k-points, spin-polarised) to 51 s (20 atoms, 108 k-points, spin-polarised, light settings) on 4 vCPUs, summing to 4.9 min.", "r²SCAN+U single point, 11 runs (spin-polarised): from 10 s (10 atoms, 1,024 k-points) to 61 s (20 atoms, 108 k-points, light settings) on 16 vCPUs, summing to 5.8 min.", "r²SCAN+U search for the lowest filling of the orbitals, 3 runs (spin-polarised, light settings): from 8 s (20 atoms, 18 k-points) to 52 s (10 atoms, 3×3×3 k-mesh) on 4 vCPUs (AMD EPYC), summing to 78 s.", "r²SCAN+U relaxation, 5 runs (spin-polarised): from 28 s (10 atoms, 432 k-points, 8 steps) to 2.5 min (10 atoms, 384 k-points, 9 steps) on 16 vCPUs, summing to 7.5 min.", "r²SCAN+U single point with band energies, 5 runs (20 atoms, 200 k-points, spin-polarised): from 22 s (bands at 8 k-points) to 70 s (bands at 38 k-points) on 16 vCPUs, summing to 3.9 min.", "Together these used 5.0 vCPU-hours."]}}